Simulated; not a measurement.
{"formula": "BaDy2CuO5", "space_group": "Pnma", "property": "relaxed structure and ground state", "method": {"name": "PBE", "program": "our DFT code", "in_general": "The crystal is relaxed with density functional theory in our DFT code, a plane-wave PAW code, using PBE, a GGA functional, with spin. DFT starts from a learned potential's guess (PET-MAD or PET-OMat) where that lies near the starting structure, and from the starting structure too where the guess goes far. A few collinear magnetic orders are tried wherever a moment survives, and the relaxation keeps the starting symmetry unless such an order lowers it. All this is at 0 K, for perfectly ordered crystals, without zero-point energy, spin–orbit coupling, a Hubbard U or long-range dispersion forces.", "caveats": ["Holding 4f in the core can leave false steps in formation energy against La and Lu, which keep it in the valence. We haven't measured them in PBE. A frozen 4f shell overstates the lanthanides' contraction. In our r²SCAN tests against measured cells, insulators' volumes were typically 2% too large with Pr or Nd and 1 to 2% too small with Dy to Tm, against 0.5% too large with Y, La or Lu.", "Our PAW files hold the 4f electrons of Dy in the core, as those of a trivalent ion, so its 4f moments and levels are left out unless a method treats that shell by name."]}, "notes": ["Dy is calculated as trivalent, with its 4f electrons held in the core, so their moment and levels are left out. Its PAW file is pslibrary's, regenerated by Quantum ESPRESSO 7.5's atomic code with an added f projector that was set by agreement with VASP.", "Holding 4f in the core can leave false steps in formation energy against La and Lu, which keep it in the valence. We haven't measured them in PBE. A frozen 4f shell overstates the lanthanides' contraction. In our r²SCAN tests against measured cells, insulators' volumes were typically 2% too large with Pr or Nd and 1 to 2% too small with Dy to Tm, against 0.5% too large with Y, La or Lu."], "values": {"volume_Å3_per_atom": 14.01, "density_g_per_cm3": 7.98, "formation_energy_eV_per_atom": -2.691, "band_gap_eV": 0.85, "least_direct_gap_eV": 0.85, "magnetic_order_without_4f_moments": "antiferromagnetic", "net_spin_moment_without_4f_moments_μB_per_formula_unit": 0.0, "largest_atomic_spin_moment_without_4f_moments_μB": 0.54}, "structure": {"cell": {"a": 12.233, "b": 5.696, "c": 7.236}, "sites": [["Ba", "4c", 0.095, 0.25, 0.0673], ["Dy", "4c", 0.2132, 0.25, 0.612], ["Dy", "4c", 0.4261, 0.25, 0.896], ["Cu", "4c", 0.3389, 0.25, 0.2804], ["O", "4c", 0.4014, 0.25, 0.5825], ["O", "8d", 0.0683, 0.506, 0.661], ["O", "8d", 0.2278, 0.0039, 0.3538]], "relaxed_in": "PBE", "starting_structure": "a measured one from the Crystallography Open Database", "before_relaxation": {"space_group": "Pnma", "cell": {"a": 12.248, "b": 5.66, "c": 7.173}, "sites": [["Ba", "4c", 0.0955, 0.25, 0.0704], ["Dy", "4c", 0.2111, 0.25, 0.6158], ["Dy", "4c", 0.4259, 0.25, 0.8961], ["Cu", "4c", 0.3406, 0.25, 0.285], ["O", "4c", 0.4005, 0.25, 0.5683], ["O", "8d", 0.0643, 0.5044, 0.6628], ["O", "8d", 0.2338, 0.0038, 0.3352]]}}, "measured": ["Measured at an unlisted temperature: a = 12.248 Å, b = 5.660 Å and c = 7.173 Å (Kan et al., Journal of the European Ceramic Society 21, 2593, 2001; COD 1526528). The relaxed volume is 1.4% larger. In the measured cell, the relaxed fractional coordinates put every atom within 0.16 Å of its measured place."], "notes_on_the_results": {"notes": ["Relaxed BaDy₂CuO₅: space group Pnma, 36 atoms in the primitive cell, 14.01 Å³ per atom, 7.98 g/cm³", "Neighbours: Ba has 11 O at 2.60 to 3.30 Å. Dy1 has 7 O at 2.31 to 2.38 Å. Dy2 has 7 O at 2.29 to 2.39 Å and 1 Cu at 2.98 Å. Cu has 5 O (2 at 1.99, 2 at 2.02 and 1 at 2.32 Å) and 2 Dy at 2.85 and 2.98 Å [CuO₅ square pyramid]. O1 has 2 Dy at 2.29 and 2.31 Å, 1 Cu at 2.32 Å and 3 Ba (1 at 2.60 and 2 at 2.85 Å). O2 and O3 have 1 Cu at 1.99 to 2.02 Å, 3 Dy at 2.31 to 2.39 Å and 2 Ba at 2.98 to 3.30 Å. The shortest Dy–Dy distance is 3.32 Å, Ba–Cu 3.32 Å, Ba–Dy 3.60 Å and Ba–Ba 3.80 Å.", "DFT ends in this structure both from the starting structure and from a learned potential's guess.", "Formation energy: −2.691 eV per atom, from bcc Ba (space group Im-3m), hcp Dy (space group P6_3/mmc), fcc Cu (space group Fm-3m) and O₂ molecules.", "Magnetism: antiferromagnetic, with no net moment. Spins are opposed in half of the Cu–Cu pairs at 5.09 Å and in all at 5.70 Å. The spins form alternating (011) layers, 4.5 Å apart. The moments within atomic spheres, whose radii are about 0.4 of each atom's shortest bond and so grow with it, are Cu ±0.54, O2 ±0.09, O3 ±0.09 μB. Dy's 4f moment is left out, since its 4f electrons are held in the core.", "This is the lowest state found from 14 collinear starts. On the structure relaxed from parallel spins, rougher runs with fewer k-points give the states these energies in meV per Cu, by the share of Cu–Cu pairs that are opposed: this order (half at 5.09 Å, half at 5.81 Å, none at 6.13 Å and all at 7.24 Å), −19.3; half at 5.09 Å, half at 5.81 Å, none at 6.13 Å and none at 7.24 Å, −19.2; none at 5.09 Å, all at 5.81 Å, all at 6.13 Å and none at 7.24 Å, −15.9; half at 5.09 Å, half at 5.81 Å, half at 6.13 Å and all at 7.24 Å, −13.3; all at 5.09 Å, none at 5.81 Å, all at 6.13 Å and none at 7.24 Å, −13.3; parallel, 0. With the full k-points, and relaxed only where that promised a gain, this state lies 19.9 meV per Cu below parallel spins. Relaxing this order promised next to no gain, so its structure is the one to which the parallel start relaxed. The list leaves out further states, from −13.3 up.", "Band gap (PBE): 0.85 eV, direct. That is in the zone of the magnetic cell, which is twice as large as the crystal's primitive cell and folds its bands."]}, "run_times": {"this_calculation": ["The learned potential PET-OMat, first guess at the structure, which DFT may not use (36 atoms): 8 s on 4 vCPUs (Intel Xeon).", "Our DFT code, PBE single point, 10 runs (36 atoms): from 15 s (24 k-points, light settings) to 64 s (24 k-points, spin-polarised, light settings) on 4 vCPUs (AMD EPYC), summing to 7.4 min.", "Our DFT code, PBE single point, 15 runs (spin-polarised): from 13 s (36 atoms, 24 k-points, light settings) to 4.2 min (72 atoms, 48 k-points) on 16 vCPUs, summing to 15 min.", "Our DFT code, PBE relaxation, 2 runs (36 atoms, spin-polarised, 6 steps): 1.8 min (40 k-points) and 2.5 min (24 k-points) on 16 vCPUs.", "Our DFT code, PBE single point with band energies, 3 runs (72 atoms, 48 k-points, spin-polarised): from 1.7 min (bands at 10 k-points) to 8.8 min (bands at 45 k-points) on 16 vCPUs, summing to 17 min.", "Together these used 10 vCPU-hours."]}}